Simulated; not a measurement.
{"formula": "Ba2Pt2GaSn3", "space_group": "Cm", "property": "Mössbauer parameters", "of": {"nucleus": "119Sn"}, "method": {"name": "r²SCAN", "program": "dft", "known_error": "In our tests its isomer shifts missed 27 measured ones by 0.12 mm/s on average, and its splittings were typically a quarter off, and too large for tin(II)."}, "notes": ["The parameters are for atoms at rest. Velocities are for the γ ray of 23.87 keV. The splitting has the sign of eQVzz, for the excited level's tabulated quadrupole moment Q of −132 mb (Stone, IAEA, INDC(NDS)-0833, 2021). A site's number counts its element's sites in the structure's order.", "The isomer shift is against CaSnO₃ or SnO₂, from the density at the nucleus by a straight line that is fitted to the measured shifts of 27 sites. How well it ranks similar crystals hasn't been tested.", "Spin–orbit coupling is left out, which can move the gradients at and beside Pt and Sn. In our tests it moved some heavy elements' by next to nothing, and Bi's in Bi₂Se₃ by over half.", "Where the asymmetry is near 1, the signs and Vzz's axis say little."], "values": {"sites": {"Sn1": {"isomer_shift_mm_per_s": 2.06, "quadrupole_splitting_mm_per_s": -0.81, "Vzz_1e21_V_per_m2": 9.81, "asymmetry": 0.01, "Vzz_axis": "at 88° to its shortest bond (to Pt)"}, "Sn2": {"isomer_shift_mm_per_s": 1.95, "quadrupole_splitting_mm_per_s": 0.3, "Vzz_1e21_V_per_m2": -3.17, "asymmetry": 0.89, "Vzz_axis": "along b"}, "Sn3": {"isomer_shift_mm_per_s": 2.0, "quadrupole_splitting_mm_per_s": -0.54, "Vzz_1e21_V_per_m2": 6.5, "asymmetry": 0.2, "Vzz_axis": "at 89° to its shortest bond (to Pt)"}}, "mean_isomer_shift_mm_per_s": 2.01}, "structure": {"cell": {"a": 12.766, "b": 4.385, "c": 7.606, "beta": 90.57}, "sites": [["Ba", "2a", 0, 0, 0], ["Ba", "2a", 0.1088, 0, 0.511], ["Pt", "2a", 0.2662, 0, 0.9826], ["Pt", "2a", 0.8291, 0, 0.4973], ["Ga", "2a", 0.7343, 0, 0.8005], ["Sn", "2a", 0.3811, 0, 0.2949], ["Sn", "2a", 0.3907, 0, 0.6939], ["Sn", "2a", 0.7105, 0, 0.1846]], "relaxed_in": "r²SCAN", "starting_structure": "a calculated one from the Open Quantum Materials Database"}, "ground_state": {"method": "r²SCAN", "program": "dft", "energy_above_hull_meV_per_atom": 17, "magnetic_order": "none"}, "notes_on_the_results": {"notes": ["By Löwdin's projections, Sn1's valence shell holds 1.43 s and 2.67 p electrons, of which the p orbital along the axis of Vzz holds 0.82 electrons, and the two across it 0.92 each on average; Sn2's valence shell holds 1.37 s and 2.69 p electrons, of which the p orbital along the axis of Vzz holds 0.92 electrons, and the two across it 0.88 each on average; Sn3's valence shell holds 1.40 s and 2.70 p electrons, of which the p orbital along the axis of Vzz holds 0.85 electrons, and the two across it 0.92 each on average. These counts move charge from anions to cations, so they compare only between sites with like neighbours, and to about 0.03 electron. In our tests an imbalance of under 0.2 electron followed the gradient poorly. In a few test crystals an s electron was worth about +3.6 mm/s of shift, and a p electron −0.4."]}, "run_times": {"this_property": ["r²SCAN single point with electric field gradients, 2 runs (8 atoms): 36 s (1,920 k-points) and 37 s (900 k-points) on 16 vCPUs (AMD EPYC).", "r²SCAN single point (8 atoms, 432 k-points): 23 s on 16 vCPUs (AMD EPYC).", "Together these used 26 vCPU-minutes."]}}